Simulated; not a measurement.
{"material": "amorphous Er₀.₆Ga₀.₄O₁.₅ on GaN", "family": "amorphous insulators on GaN and silicon carbide", "design": {"channel": "GaN", "host": "Er", "guest": "Ga", "share": 0.4, "nitrogen": 0}, "what": "one cell of amorphous Er₀.₆Ga₀.₄O₁.₅", "formula": "Er25Ga17O63", "method": "Quenched from the melt with the learned potential PET-MAD, which also gave the vibrations, and relaxed with its cell in r²SCAN (our DFT code). The gap with vibrations is from one snapshot, so its difference from the gap at rest is noisy. A gap is at Γ. It passes over one filled level for every 20 anions, and up to as many empty ones that are spread over fewer than ten atoms. The optical permittivity is from r²SCAN in VASP.", "check_against_measurements": {"summary": "Barriers for holes were compared with 18 photoemission values from three groups, mostly of simple oxides on GaN. A change of insulator within one group's values was 0.63 eV off, against 1.03 eV for predicting no change, but among the metal oxides alone it was hardly better than predicting no change. Barriers for electrons failed the same check (1.6 eV off, no better than no change), and oxynitrides, the interface's own dipole and the other properties are unchecked.", "properties": {"barrier for holes": {"bar": "missed, with an error in a change of 0.63 eV, where 0.5 was allowed and predicting no change gives 1.03", "least_change_taken_as_resolved": "0.65 eV"}}, "failed": {"barrier for electrons": "an error in a change of 1.63 eV, against a bar of 0.50 and 1.60 for predicting no change"}}, "known_limit": "Against 12 measured cases on GaN and SiC, ten of this method's conduction edges were within about 0.8 eV, as often high as low. MgO's was about 3 eV too low, and that of an oxide of Al and Ti 1.5 eV too high. So a change in the barrier for electrons between insulators was no better than predicting none. Where our DFT code holds a lanthanide's 4f shell in the core, it uses pslibrary's PAW files with an added f projector. That projector was set by agreement with VASP, so a repeat in VASP isn't wholly independent.", "caveats": ["The learned potential treated Er as Y. DFT has Er with its 4f shell in the core, so the edges leave out any 4f levels.", "By our own rule, a cell is partly crystallised if its cations' strongest Bragg peak is over half a perfect crystal's. Glassy ones have 0.15 to 0.4 of it, and some lie between.", "The hybrid's gaps of these glasses can miss those of real films by about 2 eV either way. Silica's is 9.9 eV against a measured 8.9 (Afanas'ev and Stesmans, 2000), and MgO's barriers on GaN are 2.3 eV for holes and 0.1 for electrons, against a measured 1.2 and 2.8 (Supardan and colleagues, 2019)."], "quench_ps": 14.4, "partly_crystallised": false, "density_g_cm3": 7.419, "optical_permittivity_zz": 3.603, "gap_ev": {"r2scan": 3.817, "hse06": 4.886, "dielectric_dependent_pbe0": 5.887, "dielectric_dependent_pbe0_with_vibrations": 5.654}, "cations": {"Er": {"anions_around": 6.4, "median_bond_angstrom": 2.288}, "Ga": {"anions_around": 4.235, "median_bond_angstrom": 1.86}}, "largest_force_left_ev_angstrom": 0.039, "structure_from_learned_potential": {"lattice_angstrom": [[11.407, 0.0, 0.0], [0.0, 11.407, 0.0], [0.0, 0.0, 11.407]], "sites_fractional": [["O", 0.9903, 0.4524, 0.9828], ["Er", 0.1601, 0.6264, 0.2578], ["Er", 0.153, 0.1111, 0.2039], ["Ga", 0.465, 0.5421, 0.2301], ["Er", 0.6364, 0.9537, 0.4577], ["Er", 0.8108, 0.2825, 0.3304], ["O", 0.4502, 0.8668, 0.026], ["O", 0.0085, 0.8674, 0.5927], ["O", 0.3369, 0.1129, 0.6436], ["O", 0.7073, 0.3833, 0.4654], ["O", 0.3241, 0.7944, 0.8474], ["O", 0.5292, 0.6223, 0.8855], ["Ga", 0.6098, 0.0732, 0.2025], ["Ga", 0.8589, 0.8143, 0.6366], ["O", 0.723, 0.2262, 0.9025], ["Ga", 0.5592, 0.9829, 0.9812], ["Er", 0.9266, 0.5641, 0.8263], ["Ga", 0.6424, 0.571, 0.9899], ["Er", 0.1331, 0.8711, 0.4249], ["Er", 0.3613, 0.662, 0.0063], ["O", 0.4211, 0.3317, 0.2346], ["O", 0.9003, 0.9874, 0.8486], ["O", 0.969, 0.136, 0.1118], ["O", 0.2629, 0.9906, 0.3142], ["O", 0.2171, 0.2268, 0.3408], ["Er", 0.5197, 0.8002, 0.7859], ["Er", 0.8211, 0.8405, 0.9388], ["O", 0.2253, 0.9995, 0.0562], ["O", 0.6247, 0.4064, 0.6989], ["Ga", 0.6022, 0.2868, 0.8121], ["O", 0.8108, 0.7016, 0.5301], ["O", 0.8328, 0.2117, 0.6381], ["Ga", 0.4696, 0.0506, 0.6996], ["O", 0.9729, 0.8891, 0.0654], ["O", 0.2237, 0.2742, 0.7653], ["Er", 0.0191, 0.3121, 0.6793], ["O", 0.5231, 0.1106, 0.4376], ["Er", 0.5273, 0.3043, 0.0794], ["Ga", 0.2994, 0.3366, 0.6298], ["O", 0.7074, 0.9656, 0.1068], ["O", 0.5665, 0.765, 0.4245], ["O", 0.578, 0.4913, 0.1167], ["O", 0.766, 0.6212, 0.3007], ["Ga", 0.1985, 0.1187, 0.7217], ["Er", 0.156, 0.8242, 0.7217], ["O", 0.7754, 0.4944, 0.948], ["O", 0.5404, 0.9434, 0.2699], ["O", 0.8232, 0.7371, 0.7754], ["O", 0.7876, 0.0916, 0.3634], ["Er", 0.9297, 0.075, 0.5084], ["Ga", 0.3137, 0.9398, 0.9319], ["O", 0.4712, 0.6984, 0.1811], ["O", 0.2418, 0.6735, 0.6439], ["O", 0.1411, 0.4412, 0.3023], ["Ga", 0.0727, 0.7608, 0.0357], ["Er", 0.7614, 0.0788, 0.7626], ["O", 0.0803, 0.1285, 0.6163], ["Er", 0.3855, 0.7499, 0.5234], ["Er", 0.8559, 0.5506, 0.1315], ["O", 0.5027, 0.3764, 0.8963], ["O", 0.6391, 0.2306, 0.2332], ["O", 0.9684, 0.268, 0.4396], ["Er", 0.5288, 0.3117, 0.3975], ["O", 0.158, 0.3792, 0.5595], ["O", 0.5862, 0.1575, 0.7149], ["O", 0.7914, 0.8571, 0.3291], ["O", 0.8744, 0.4458, 0.6831], ["O", 0.0128, 0.6484, 0.1335], ["O", 0.2802, 0.7482, 0.3573], ["O", 0.0172, 0.2306, 0.8739], ["Er", 0.3591, 0.8684, 0.2075], ["Ga", 0.8691, 0.7226, 0.3801], ["Er", 0.1587, 0.3757, 0.9333], ["Ga", 0.7604, 0.3579, 0.6166], ["O", 0.3137, 0.5238, 0.1637], ["O", 0.5113, 0.9104, 0.6245], ["O", 0.365, 0.4682, 0.6948], ["O", 0.2214, 0.7563, 0.1045], ["O", 0.5087, 0.5136, 0.38], ["O", 0.4413, 0.0087, 0.8536], ["O", 0.091, 0.4801, 0.7649], ["O", 0.0256, 0.0126, 0.343], ["O", 0.2626, 0.8949, 0.562], ["Er", 0.8788, 0.2961, 0.0003], ["Er", 0.6469, 0.6018, 0.484], ["Er", 0.8797, 0.9894, 0.2167], ["Ga", 0.2632, 0.3657, 0.218], ["O", 0.7266, 0.7005, 0.0543], ["O", 0.5276, 0.6475, 0.6503], ["O", 0.2667, 0.5381, 0.906], ["O", 0.849, 0.3699, 0.1742], ["O", 0.0451, 0.7363, 0.8783], ["O", 0.1854, 0.9949, 0.8227], ["Er", 0.6452, 0.7773, 0.2208], ["Er", 0.336, 0.105, 0.4534], ["O", 0.0269, 0.7199, 0.3677], ["O", 0.3834, 0.2928, 0.5057], ["Er", 0.042, 0.0492, 0.9505], ["Ga", 0.5084, 0.5123, 0.755], ["Ga", 0.2336, 0.5539, 0.7474], ["Ga", 0.1145, 0.3296, 0.4154], ["O", 0.7821, 0.9594, 0.6009], ["O", 0.6569, 0.9223, 0.8646], ["O", 0.5197, 0.1109, 0.0679], ["O", 0.2082, 0.2774, 0.0949]]}, "structure_after_r2scan": {"lattice_angstrom": [[11.235, 0.015, 0.155], [0.015, 11.364, 0.109], [0.155, 0.109, 11.179]], "sites_fractional": [["O", 0.9881, 0.4561, 0.9837], ["Er", 0.1635, 0.627, 0.2624], ["Er", 0.1482, 0.1084, 0.204], ["Ga", 0.4681, 0.5396, 0.227], ["Er", 0.6447, 0.9407, 0.4565], ["Er", 0.8084, 0.2758, 0.3277], ["O", 0.4504, 0.8651, 0.0266], ["O", 0.0103, 0.8713, 0.5934], ["O", 0.3449, 0.1136, 0.644], ["O", 0.7073, 0.379, 0.4607], ["O", 0.3298, 0.8022, 0.8444], ["O", 0.5296, 0.6235, 0.8889], ["Ga", 0.564, 0.0905, 0.2474], ["Ga", 0.8589, 0.8126, 0.6373], ["O", 0.7093, 0.2215, 0.9107], ["Ga", 0.5742, 0.977, 0.002], ["Er", 0.9224, 0.5624, 0.8222], ["Ga", 0.6462, 0.5668, 0.988], ["Er", 0.1334, 0.8702, 0.4246], ["Er", 0.3611, 0.665, 0.0065], ["O", 0.4215, 0.3284, 0.2285], ["O", 0.9044, 0.9908, 0.8473], ["O", 0.9599, 0.1378, 0.1133], ["O", 0.2632, 0.9903, 0.311], ["O", 0.2127, 0.2232, 0.3386], ["Er", 0.5253, 0.8021, 0.7899], ["Er", 0.827, 0.8404, 0.9416], ["O", 0.2197, 0.0043, 0.0546], ["O", 0.6251, 0.4107, 0.6939], ["Ga", 0.5987, 0.2856, 0.8055], ["O", 0.8067, 0.7, 0.5333], ["O", 0.8389, 0.2107, 0.6442], ["Ga", 0.476, 0.0514, 0.7032], ["O", 0.974, 0.8929, 0.0689], ["O", 0.2208, 0.2776, 0.7634], ["Er", 0.0201, 0.3121, 0.6813], ["O", 0.5117, 0.1091, 0.4081], ["Er", 0.5372, 0.2983, 0.0737], ["Ga", 0.2959, 0.3452, 0.6244], ["O", 0.7161, 0.9331, 0.0939], ["O", 0.5695, 0.7609, 0.4271], ["O", 0.5842, 0.4817, 0.1171], ["O", 0.7696, 0.6173, 0.3003], ["Ga", 0.2021, 0.1219, 0.7195], ["Er", 0.1547, 0.8336, 0.725], ["O", 0.7745, 0.4808, 0.9407], ["O", 0.5454, 0.9301, 0.2711], ["O", 0.823, 0.7333, 0.7786], ["O", 0.7816, 0.0863, 0.3703], ["Er", 0.9318, 0.0751, 0.5092], ["Ga", 0.3197, 0.9468, 0.9343], ["O", 0.4789, 0.6955, 0.1762], ["O", 0.238, 0.6848, 0.6434], ["O", 0.1378, 0.4417, 0.2963], ["Ga", 0.0744, 0.7637, 0.0402], ["Er", 0.7596, 0.0756, 0.7661], ["O", 0.0904, 0.1334, 0.6049], ["Er", 0.3871, 0.7588, 0.5283], ["Er", 0.862, 0.5461, 0.1285], ["O", 0.4965, 0.376, 0.8927], ["O", 0.6393, 0.2374, 0.236], ["O", 0.9633, 0.263, 0.4366], ["Er", 0.526, 0.3212, 0.3931], ["O", 0.153, 0.3859, 0.5541], ["O", 0.5929, 0.162, 0.7005], ["O", 0.7911, 0.8532, 0.3321], ["O", 0.8771, 0.4456, 0.6785], ["O", 0.0158, 0.648, 0.1415], ["O", 0.2843, 0.7478, 0.3613], ["O", 0.0141, 0.2357, 0.874], ["Er", 0.3646, 0.8627, 0.2122], ["Ga", 0.8718, 0.7167, 0.3799], ["Er", 0.1561, 0.3793, 0.9317], ["Ga", 0.7646, 0.3562, 0.6121], ["O", 0.3161, 0.526, 0.1605], ["O", 0.5155, 0.9113, 0.624], ["O", 0.3629, 0.4754, 0.6876], ["O", 0.2243, 0.7588, 0.1098], ["O", 0.5074, 0.5138, 0.3818], ["O", 0.4505, 0.0231, 0.8632], ["O", 0.0894, 0.4819, 0.7635], ["O", 0.021, 0.0083, 0.3404], ["O", 0.2637, 0.9063, 0.5579], ["Er", 0.8727, 0.2988, 0.9978], ["Er", 0.6439, 0.5996, 0.4883], ["Er", 0.8695, 0.9908, 0.2153], ["Ga", 0.2622, 0.3647, 0.2105], ["O", 0.7386, 0.6886, 0.0502], ["O", 0.527, 0.652, 0.6531], ["O", 0.2647, 0.5433, 0.9069], ["O", 0.8499, 0.3676, 0.1728], ["O", 0.0444, 0.7414, 0.8801], ["O", 0.185, 0.9984, 0.8236], ["Er", 0.6534, 0.7721, 0.2167], ["Er", 0.3226, 0.1043, 0.4547], ["O", 0.0318, 0.7178, 0.3751], ["O", 0.3789, 0.2892, 0.5009], ["Er", 0.0404, 0.0543, 0.9528], ["Ga", 0.5047, 0.5129, 0.7589], ["Ga", 0.2308, 0.5619, 0.7468], ["Ga", 0.1096, 0.3287, 0.4123], ["O", 0.782, 0.9591, 0.6033], ["O", 0.6606, 0.9216, 0.8631], ["O", 0.5155, 0.1041, 0.0888], ["O", 0.2024, 0.2763, 0.0909]]}, "run_times": ["r²SCAN and HSE06 on the channel's crystal in our DFT code (4 atoms): 11 s on 16 vCPUs (Intel Xeon).", "melt, quench and vibrations of the glass with PET-MAD, 6 runs (105 atoms): 1,356 to 2,950 s each on 4 vCPUs (AMD EPYC, Intel Xeon).", "r²SCAN relaxation of the glass in our DFT code, 6 runs (105 atoms): 217 to 968 s each on 16 vCPUs (AMD EPYC).", "levels of the glass in our DFT code, once with HSE06 and twice with dielectric-dependent PBE0, 6 runs (105 atoms): 283 to 918 s each on 16 vCPUs (AMD EPYC, Intel Xeon).", "melt and quench of the insulator on the channel with PET-MAD, 10 runs (292 atoms): 757 to 2,540 s each on 16 vCPUs (AMD EPYC, Intel Xeon).", "r²SCAN relaxation of the stack in our DFT code, 10 runs (382 atoms): 482 to 837 s each on 16 vCPUs (AMD EPYC, Intel Xeon)."]}